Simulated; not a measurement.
{"formula": "GaSiTe3", "space_group": "P-31m", "property": "Seebeck coefficient against doping and temperature", "of": {"carriers": "electrons"}, "method": {"name": "Boltzmann equation at a constant relaxation time, on r²SCAN's bands with spin–orbit coupling and without rVV10", "program": "The DFT code and BoltzTraP2 26.3.1", "known_error": "In our tests on 18 doped crystals with gaps under 1 eV in r²SCAN, it missed 76 measured coefficients by 24 μV/K in the median, and nine in ten by under 100."}, "notes": ["BoltzTraP2 interpolated the bands from 218 k-points that symmetry leaves distinct, and misses further points near the edges by about 2 meV.", "Each mass is that of one parabolic band with as many electrons and the same conductivity or Seebeck coefficient. Those are of the electrons alone, and count the undoped crystal's own among them.", "The values without an axis are for grains of all orientations side by side.", "While one sign of carrier conducts, the coefficient depends on how the relaxation time changes with energy, and not on its length. The second set of values has scattering in proportion to the density of states, which in doped crystals missed measurements by more, nearly always falling short, and sometimes had the wrong sign.", "The highest power factor is sought among the dopings of 10¹⁷ to 10²¹ per cm³ that give the coefficient the carriers' own sign, and leave the Fermi level within 0.5 eV of the gap.", "Doping only moves the Fermi level in the static crystal's bands, which is crude at 10²¹ per cm³. Phonon drag and polarons are left out, and whether the crystal can be so doped or so heated isn't calculated.", "The remaining notes are on the crystal's structure and ground state.", "The ground state's two gaps alone don't show whether spin–orbit coupling has inverted the bands.", "With spin–orbit coupling a gap in r²SCAN+rVV10 is usually too narrow, unless the bands are inverted, so it needn't be nearer the real one than the gap without."], "caution": "Some of these results are doubtful; see the notes after them.", "structure": {"cell": {"a": 6.887, "c": 7.111}, "sites": [["Ga", "2c", "1/3", "2/3", 0], ["Si", "2e", 0, 0, 0.1615], ["Te", "6k", 0.3515, 0, 0.2524]], "relaxed_in": "r²SCAN+rVV10", "starting_structure": "a calculated one from the Alexandria database"}, "values": {"net_doping_per_cm3": [1e+18, 1e+19, 1e+20, 1e+21], "seebeck_coefficient_microvolt_per_K": {"300 K": [-275, -286, -117, -29], "600 K": [-68, -178, -186, -56], "900 K": [-87, -111, -194, -81]}, "seebeck_coefficient_with_scattering_by_density_of_states_microvolt_per_K": {"300 K": [-36, -240, -82, -2], "600 K": [22, -65, -133, -8], "900 K": [-59, -73, -130, -21]}, "seebeck_coefficient_by_axis_microvolt_per_K": {"a": {"300 K": [-210, -289, -121, -30], "600 K": [-17, -141, -190, -59], "900 K": [-64, -89, -192, -85]}, "c": {"300 K": [-429, -280, -107, -26], "600 K": [-246, -277, -177, -50], "900 K": [-156, -172, -198, -72]}}, "conductivity_over_relaxation_time_1e18_per_ohm_m_s": {"300 K": [0.11, 0.72, 7.3, 62], "600 K": [1.2, 1.4, 7.3, 59], "900 K": [4.0, 4.2, 8.0, 54]}, "conductivity_over_relaxation_time_by_axis_1e18_per_ohm_m_s": {"a": {"300 K": [0.12, 0.69, 7.3, 68], "600 K": [1.4, 1.5, 7.4, 65], "900 K": [4.5, 4.6, 8.4, 60]}, "c": {"300 K": [0.098, 0.77, 7.3, 51], "600 K": [0.79, 1.2, 6.9, 48], "900 K": [3.0, 3.3, 7.0, 44]}}, "undoped_seebeck_coefficient_microvolt_per_K": {"300 K": 9, "600 K": -53, "900 K": -84}, "undoped_seebeck_coefficient_with_scattering_by_density_of_states_microvolt_per_K": {"300 K": 201, "600 K": 31, "900 K": -58}, "undoped_seebeck_coefficient_by_axis_microvolt_per_K": {"a": {"300 K": 99, "600 K": -2, "900 K": -61}, "c": {"300 K": -391, "600 K": -238, "900 K": -153}}, "undoped_conductivity_over_relaxation_time_1e18_per_ohm_m_s": {"300 K": 0.087, "600 K": 1.2, "900 K": 4.0}, "undoped_conductivity_over_relaxation_time_by_axis_1e18_per_ohm_m_s": {"a": {"300 K": 0.11, "600 K": 1.4, "900 K": 4.5}, "c": {"300 K": 0.048, "600 K": 0.76, "900 K": 3.0}}, "undoped_carriers_of_each_sign_per_cm3": {"300 K": 5.2e+17, "600 K": 9e+18, "900 K": 3.8e+19}, "fermi_level_above_the_conduction_band_bottom_eV": {"300 K": [-0.08, -0.02, 0.07, 0.35], "600 K": [-0.1, -0.07, 0.05, 0.34], "900 K": [-0.08, -0.07, 0.01, 0.31]}, "conductivity_mass_in_electron_masses": {"300 K": [0.39, 0.39, 0.39, 0.45], "600 K": [0.39, 0.39, 0.39, 0.48], "900 K": [0.41, 0.41, 0.42, 0.52]}, "seebeck_mass_in_electron_masses": {"300 K": [0.94, 0.94, 0.94, 0.96], "600 K": [0.94, 0.94, 0.95, 0.96], "900 K": [0.95, 0.95, 0.95, 0.94]}, "highest_power_factor_over_relaxation_time_1e10_W_per_m_K2_s": {"300 K": 9.9, "600 K": 28, "900 K": 46}, "doping_at_that_power_factor_per_cm3": {"300 K": 9e+19, "600 K": 2e+20, "900 K": 4e+20}, "seebeck_coefficient_at_that_power_factor_microvolt_per_K": {"300 K": -121, "600 K": -132, "900 K": -136}, "gap_of_these_bands_eV": 0.17}, "ground_state": {"method": "r²SCAN+rVV10", "program": "dft", "energy_above_hull_meV_per_atom": 51, "magnetic_order": "none"}, "notes_on_the_results": {"notes": ["The undoped crystal's own electrons and holes change the coefficient by 10 μV/K or more up to 10¹⁸ per cm³ at 300 K, up to 10¹⁹ at 600 K and up to 10²⁰ at 900 K, and the second set's often at heavier doping and lower temperature too. Those values hang on the gap, and on giving electrons and holes the same relaxation time. r²SCAN usually makes a gap too narrow. HSE06 gives these bands a gap of 0.42 eV.", "The bands have a gap of 0.17 eV, against a gap of 0.33 eV without spin–orbit coupling.", "Within 0.3 eV of their bottom, the conduction bands have minima at a point near k = (0.63, −0.28, 0.32) (2 valleys), at Γ (one valley, 0.02 eV higher) and at a point near k = (0.67, −0.33, 0.32) (2 valleys, 0.08 eV higher). Here k is in the reciprocal axes of the conventional cell. Valleys with a barrier of under 15 meV between them count as one.", "The undoped values hang on the gap, and the coefficient above all on the assumption that electrons and holes have the same relaxation time. At 600 K the two sets disagree even in its sign, so the bands alone don't settle it.", "The remaining notes are on the crystal's structure and ground state.", "In r²SCAN+rVV10, a gap as narrow as this crystal's is often half the real one, or less."]}, "run_times": {"this_property": ["r²SCAN single point, 2 runs (10 atoms): 8 s (4×4×4 k-mesh) and 12 s (150 k-points) on 4 vCPUs (AMD EPYC).", "r²SCAN single point with band energies, 4 runs (10 atoms, 96 k-points): from 10 s (bands at 21 k-points) to 18 s (bands at 63 k-points) on 4 vCPUs (AMD EPYC), summing to 63 s.", "r²SCAN+SOC single point with band energies, 4 runs (10 atoms, 81 k-points): from 19 s (bands at 19 k-points) to 55 s (bands at 113 k-points) on 16 vCPUs, summing to 2.3 min.", "BoltzTraP2, band interpolation and Boltzmann transport (10 atoms, 7 bands, 218 irreducible k-points): 6 s on 4 vCPUs (AMD EPYC).", "BoltzTraP2, band interpolation and search for valleys (10 atoms, 7 bands, 218 irreducible k-points): 5 s on 4 vCPUs (AMD EPYC).", "Together these used 43 vCPU-minutes."]}}